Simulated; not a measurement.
{"formula": "C10H15NO2S", "space_group": "P2_1", "property": "orbital make-up of the electronic states", "method": {"name": "r²SCAN+rVV10, with Löwdin's projections of the states", "program": "our DFT code", "known_error": "In our tests on 61 crystals, our DFT code and VASP agreed within 0.05 eV on a centre and 1 point on a share nine times in ten, but another choice of orbitals often changes a share by 10 to 60% of itself, and typically moves a centre by 0.1 eV, or by 0.3 for an early metal's d and 0.7 for a metal's p."}, "notes": ["Our DFT code projects the states on free atoms' orbitals, made orthogonal by Löwdin's method, and our own script averages over energy, so counts and shares are approximate.", "A shell's centre is the mean energy of the middle 80% of its filled states, over all its element's atoms, and its marks are the means around their 10% and 90% points. Its count includes its share of the bonds, so a formally empty shell has one too.", "What a shell has below the lowest energy that is counted, as in the 2s bands of N, O and F, is left out, so its count can be short.", "Energies are from the valence-band top, and states are counted down to −12 eV. A shell may have gaps between its marks, so its centre is a mean and needn't be a level. Weight in a distant band can pull a mark far out, and the centre too.", "The shares of the highest filled and the lowest empty state are means over any states that are degenerate with them. Those within 0.3 eV can differ, since a flatter band nearby can outweigh that state.", "The rest of the states lies in shells that aren't named, such as most elements' outer s, or in no orbital, as between the atoms.", "The remaining notes are on the crystal's structure and ground state.", "In a crystal of molecules, the gap in r²SCAN+rVV10 was typically 35 to 45% narrower than by G₀W₀ in our tests."], "values": {"filled_shells": {"C 2p": {"electrons_per_atom": 3.0, "centre_eV": -3.41, "lower_mark_eV": -7.7, "upper_mark_eV": -0.8}, "H 1s": {"electrons_per_atom": 0.7, "centre_eV": -4.19, "lower_mark_eV": -9.8, "upper_mark_eV": -1.1}, "O 2p": {"electrons_per_atom": 4.8, "centre_eV": -2.59, "lower_mark_eV": -6.0, "upper_mark_eV": -0.6}, "N 2p": {"electrons_per_atom": 3.8, "centre_eV": -2.88, "lower_mark_eV": -8.8, "upper_mark_eV": -0.1}, "S 3p": {"electrons_per_atom": 1.7, "centre_eV": -6.27, "lower_mark_eV": -9.8, "upper_mark_eV": -3.2}}, "shares_within_0.3_eV_of_the_valence_band_top_percent": {"C 2p": 44, "N 2p": 25, "O 2p": 15, "H 1s": 11, "S 3p": 1, "the rest": 5}, "shares_within_0.3_eV_of_the_conduction_band_bottom_percent": {"C 2p": 54, "N 2p": 24, "H 1s": 10, "O 2p": 3, "S 3p": 3, "the rest": 7}, "shares_of_the_highest_filled_state_percent": {"C 2p": 47, "N 2p": 22, "H 1s": 12, "O 2p": 12, "S 3p": 1, "the rest": 6}, "shares_of_the_lowest_empty_state_percent": {"C 2p": 55, "N 2p": 24, "H 1s": 9, "S 3p": 2, "O 2p": 2, "the rest": 7}}, "structure": {"cell": {"a": 7.867, "b": 7.268, "c": 8.736, "beta": 94.41}, "sites": [["C", "2a", 0.0147, -0.008, 0.2838], ["C", "2a", 0.1021, 0.5313, 0.8631], ["C", "2a", 0.1113, 0.5, 0.5971], ["C", "2a", 0.1485, 0.7369, 0.8577], ["C", "2a", 0.2555, 0.226, 0.808], ["C", "2a", 0.272, 0.4341, 0.8294], ["C", "2a", 0.2699, 0.7457, 0.7265], ["C", "2a", 0.2841, 0.5411, 0.6763], ["C", "2a", 0.4222, 0.4727, 0.9454], ["C", "2a", 0.414, 0.4935, 0.5643], ["H", "2a", 0.0489, 0.4876, 0.9687], ["H", "2a", 0.0352, 0.8213, 0.8324], ["H", "2a", 0.0746, 0.8563, 0.2845], ["H", "2a", 0.117, 0.0926, 0.3047], ["H", "2a", 0.1583, 0.1843, 0.7187], ["H", "2a", 0.2112, 0.7833, 0.9666], ["H", "2a", 0.2236, 0.1627, 0.9157], ["H", "2a", 0.2203, 0.8327, 0.6313], ["H", "2a", 0.3773, 0.1673, 0.7799], ["H", "2a", 0.4024, 0.404, 0.0536], ["H", "2a", 0.3966, 0.7953, 0.7655], ["H", "2a", 0.4411, 0.6183, 0.9698], ["H", "2a", 0.4706, 0.358, 0.5855], ["H", "2a", 0.5146, 0.595, 0.5558], ["H", "2a", 0.4606, 0.9192, 0.0979], ["O", "2a", 0.3004, 0.6527, 0.2976], ["O", "2a", 0.3125, 0.3137, 0.3021], ["N", "2a", 0.0921, 0.4735, 0.4517], ["S", "2a", 0.2856, 0.4837, 0.3825]], "relaxed_in": "r²SCAN+rVV10", "starting_structure": "a measured one from the Crystallography Open Database"}, "ground_state": {"method": "r²SCAN+rVV10", "program": "our DFT code", "energy_above_hull_meV_per_atom": 166, "magnetic_order": "none"}, "notes_on_the_results": {"notes": ["The remaining notes are on the crystal's structure and ground state.", "Its volume ends 8% smaller and its cell's b ends 6% shorter than in the measured structure from which it began. The calculation leaves out thermal and zero-point expansion."]}, "run_times": {"this_property": ["Our DFT code, r²SCAN+rVV10 single point with density of states (58 atoms, 48 k-points, 392-point k-mesh for the density of states): 3.4 min on 16 vCPUs (Intel Xeon)."]}}